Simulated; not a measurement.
{"formula": "LuBiO3", "space_group": "Pnma", "property": "surface energy and band edges", "of": {"face": "(0 1 0)", "termination": "half a plane of BiO, with O at 1.55 Å beneath it as cut"}, "method": {"name": "r²SCAN on a slab, with HSE06 for the band edges that are marked so", "program": "dft", "known_error": "In our tests on ten faces, ionisation energies were on average 0.4 eV off in HSE06 and 0.8 in r²SCAN, and up to 1.1 and 1.7 too low (MgO), and seven faces' affinities 0.3 and 0.4 eV off on average, and up to 0.9 and 1.2; the surface energy is untested."}, "notes": ["The band edges are the crystal's own, and leave out the face's states in the gap.", "The cut leaves half of one plane on each side, and a face that ends in a whole plane can have very different values.", "The cut breaks 5.7 Bi–O (2.22 Å) and 5.7 Lu–O (2.23 Å) bonds per nm², besides 17.2 Bi–O (2.71 to 2.95 Å) contacts, for the two new faces together.", "The slab is bare and stoichiometric. A learned potential (PET-OMat) chose its cut and starting positions, from which r²SCAN relaxed it, with its middle held. A reconstruction may have been missed.", "The remaining notes are on the crystal's structure and ground state.", "With spin–orbit coupling a gap in r²SCAN is usually too narrow, so it needn't be nearer the real one than the gap without."], "structure": {"cell": {"a": 6.122, "b": 8.282, "c": 5.682}, "sites": [["Lu", "4a", 0, 0, 0], ["Bi", "4c", 0.0333, 0.25, 0.4878], ["O", "4c", 0.4537, 0.25, 0.639], ["O", "8d", 0.1827, 0.5635, 0.6689]], "relaxed_in": "r²SCAN", "starting_structure": "a calculated one from the Open Quantum Materials Database", "slab": {"atoms": 60, "thickness_A": 24.8, "surface_cell": {"a": 5.68, "b": 6.12, "gamma": 90.0}}}, "values": {"surface_energy_J_per_m2": 0.87, "ionisation_energy_eV": 4.93, "electron_affinity_eV": 1.59, "ionisation_energy_hse06_eV": 5.32, "electron_affinity_hse06_eV": 1.36, "gap_at_face_eV": 3.22, "empty_surface_states_below_conduction_bottom_eV": 0.13, "tensile_surface_stress_averaged_over_directions_N_per_m": 1.5, "outer_atoms_move_out_from_slab_middle_A": {"Bi": 0.14, "O": -0.27}}, "ground_state": {"method": "r²SCAN", "program": "dft", "energy_above_hull_meV_per_atom": 35, "magnetic_order": "none"}, "notes_on_the_results": {"notes": ["Relaxing forms new Bi–O bonds of 2.12 Å in place of severed ones.", "The values leave out spin–orbit coupling, which takes the crystal's gap from 3.34 to 2.88 eV, and can move both band edges.", "The remaining notes are on the crystal's structure and ground state.", "Without spin–orbit coupling, a wide gap in r²SCAN of an oxide of Bi is typically within about 10% of the measured edge of absorption."]}, "run_times": {"this_property": ["The learned potential PET-OMat, first guess at the structure, which DFT may not use (20 atoms): 12 s on 4 vCPUs (Intel Xeon).", "The learned potential PET-OMat, screening and relaxations of candidate slabs, 3 runs (at most 128 atoms): from 71 s (1 face) to 9.6 min (13 faces) on 16 vCPUs (AMD EPYC), summing to 12 min.", "r²SCAN relaxation in a fixed cell, 6 runs (cell with vacuum): from 2.4 min (40 atoms, 6 k-points, 6 steps) to 6.2 min (60 atoms, 6 k-points, 6 steps) on 16 vCPUs (AMD EPYC), summing to 22 min.", "r²SCAN single point, 8 runs: from 20 s (20 atoms, 48 k-points) to 2.9 min (40 atoms, 12 k-points, cell with vacuum) on 4 vCPUs, summing to 11 min.", "r²SCAN single point, 4 runs (cell with vacuum): from 48 s (40 atoms, 16 k-points) to 1.7 min (60 atoms, 12 k-points) on 16 vCPUs, summing to 5.2 min.", "r²SCAN single point with band energies, 3 runs (60 atoms, cell with vacuum): from 4.1 min (12 k-points, bands at 16 k-points) to 9.4 min (16 k-points, bands at 22 k-points) on 16 vCPUs, summing to 20 min.", "r²SCAN single point with band energies, 2 runs (20 atoms, 24 k-points, bands at 1 k-point): 14 to 15 s each on 4 vCPUs (Intel Xeon).", "HSE06 single point with band energies (20 atoms, 24 k-points, bands at 3 k-points): 52 s on 16 vCPUs (AMD EPYC).", "HSE06 single point, 3 runs (40 atoms, cell with vacuum): from 7.4 min (4 k-points) to 11 min (6 k-points) on 16 vCPUs, summing to 27 min.", "Together these used 24 vCPU-hours.", "These runs were for 3 cuts of its faces together."]}}